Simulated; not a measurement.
{"formula": "GaSiF5", "space_group": "Immm", "property": "relaxed structure and formation energy", "method": {"name": "r²SCAN", "program": "dft", "known_error": "On oxides and halides in our tests, it missed measured formation enthalpies by 0.07 eV per atom and volumes by 1% on average. Its competing phases and elements may have used any of our builds. Put on one zero, their energies agreed within 0.13 meV per atom in nine of ten, but about one magnetic run in fifty ended in another state."}, "notes": ["A learned potential took the relaxation's first steps, and DFT finished it. No distortion of lower symmetry was looked for, except any that an order of spins or orbitals brings, so the crystal may be unstable against one.", "The hull is built from a list of measured and predicted phases of these elements, in the same method. Most of those were relaxed by a learned potential and then loosely by DFT, which in a few left the potential's cell as it was.", "A label such as F1 counts that element's sites, in the structure's order.", "The formation energy is relative to α-Ga, diamond Si and F₂ molecules.", "Our list of phases has no other structure of this formula, so none was compared.", "The gap of a halide in r²SCAN is typically 25 to 35% too narrow, by our tests."], "caution": "Some of these results are doubtful; see the notes after them.", "values": {"formation_energy_eV_per_atom": -2.836, "energy_above_hull_meV_per_atom": 131, "cohesive_energy_eV_per_atom": 4.54, "band_gap_eV": 4.21, "gap_is_direct": false, "least_direct_gap_eV": 4.24, "density_g_per_cm3": 2.95, "volume_Å3_per_atom": 15.48, "magnetic_order": "none", "dimensions_of_bonding": 3, "is_polar": false, "nearest_neighbours_Å": {"Si–F": 1.65, "Ga–F": 2.5}, "neighbours": {"Ga": "6 F (2 at 2.50 and 4 at 2.67 Å) [GaF₆ octahedron, angles 84 to 96°]", "Si": "6 F (2 at 1.65, 2 at 1.67 and 2 at 1.79 Å) [SiF₆ octahedron]", "F1": "2 Si at 1.79 Å (180° apart)", "F2": "1 Si at 1.67 Å and 2 Ga at 2.67 Å", "F3": "1 Si at 1.65 Å and 1 Ga at 2.50 Å (Si–F–Ga 180°)"}, "shortest_distances_of_other_pairs_Å": {"Ga–Ga": 3.58, "Si–Si": 3.58}, "lowest_mixture_of_other_formulas": [{"formula": "SiF4", "space_group": "I-43m", "share_of_atoms": 0.714, "formation_energy_eV_per_atom": -3.381, "structure_is_from": "the Materials Project"}, {"formula": "GaF3", "space_group": "R-3c", "share_of_atoms": 0.191, "formation_energy_eV_per_atom": -2.903, "structure_is_from": "the Materials Project"}, {"formula": "Ga", "share_of_atoms": 0.095}], "energy_above_that_mixture_meV_per_atom": 131}, "structure": {"cell": {"a": 3.575, "b": 7.304, "c": 8.301}, "sites": [["Ga", "2a", 0, 0, 0], ["Si", "2c", 0.5, 0.5, 0], ["F", "2d", 0.5, 0, 0.5], ["F", "4h", 0, 0.2283, 0.5], ["F", "4i", 0, 0, 0.3013]], "relaxed_in": "r²SCAN", "before_relaxation": {"source": "a calculated one from the Alexandria database", "space_group": "Immm", "cell": {"a": 3.644, "b": 7.332, "c": 8.388}, "sites": [["Ga", "2a", 0, 0, 0], ["Si", "2c", 0.5, 0.5, 0], ["F", "2d", 0.5, 0, 0.5], ["F", "4h", 0, 0.2307, 0.5], ["F", "4i", 0, 0, 0.301]]}}, "notes_on_the_results": {"notes": ["In a separate calculation of its elastic constants at 0 K, a strain lowered the structure's energy, so it came out mechanically unstable. These values are for it undistorted.", "Through its 6 F, Ga shares edges with 2 Ga, and corners with 6 Si. Through its 6 F, Si shares corners with 6 Ga and 2 Si (Si–F–Si 180°).", "No moments survive from a start with parallel spins.", "The band gap is indirect, from the zone-boundary point k = (0.5, 0.5, 0) to the zone-boundary point k = (0.5, 0, 0.5). The least direct gap lies at the zone-boundary point k = (0.5, 0.5, 0). Here k is in the reciprocal axes of the conventional cell."]}, "run_times": {"relaxation_and_ground_state": ["The learned potential PET-MAD, first guess at the structure, which DFT may not use (7 atoms): 12 s on 4 vCPUs (AMD EPYC).", "r²SCAN single point (7 atoms, 81 k-points, spin-polarised): 6 s on 4 vCPUs (AMD EPYC).", "r²SCAN relaxation (7 atoms, 81 k-points, 7 steps): 8 s on 4 vCPUs (AMD EPYC).", "r²SCAN relaxation (7 atoms, 375 k-points, 2 steps): 6 s on 16 vCPUs (AMD EPYC).", "r²SCAN single point with band energies, 2 runs (7 atoms, 80 k-points): 6 s (bands at 29 k-points) and 10 s (bands at 118 k-points) on 4 vCPUs (AMD EPYC).", "Together these used 4.4 vCPU-minutes."]}}